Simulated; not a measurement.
{"formula": "FeCoPdPt", "space_group": "I-4m2", "property": "magnetocrystalline anisotropy and orbital moments", "method": {"name": "r²SCAN with spin–orbit coupling, in the projected form, by second variation, summed by tetrahedra", "program": "dft", "known_error": "On 20 ferromagnetic metals in our tests, given their measured structures and orders, it had the measured easy direction for 16 and the anisotropy constant within a factor of two for 10, but another order can reverse its sign. r²SCAN has no unique form for spins that can tilt. On 60 random magnets with small cells, in the DFT code but with smearing, older PAW data and coarser k-meshes, the spin–orbit part in its multicollinear form, which we trust less, differed from the projected form's by a median of 21%, and had the other sign for 6. In the projected form, second variation came within 10% of self-consistent runs for 56 of the 58 of those that had both."}, "notes": ["The anisotropy field is 2K/M, the magnetic hardness is √(K/μ₀M²), and the bound on the energy product is for a coercivity as large as that field.", "With so heavy an element, second variation can be a third off a self-consistent result.", "The anisotropy is for 0 K, and includes the dipolar energy. We haven't tested the orbital moments against measurements.", "The remaining notes are on the crystal's structure and ground state.", "r²SCAN puts the magnetic metals Cr, Fe and Co too low in energy beside many of their compounds, so one that has been made can seem unstable, most of all where that element is among its competing phases.", "r²SCAN can give a metal moments that are too large, or that the real one lacks, and can choose the wrong order."], "values": {"anisotropy_constant_MJ_per_m3": 8.18, "anisotropy_energy_meV_per_magnetic_atom": 1.4, "easy_axis": "c", "direction_is_clear_of_the_k_point_error": true, "anisotropy_field_T": 16, "magnetic_hardness_parameter": 2.48, "bound_on_the_energy_product_kJ_per_m3": 333, "spin_magnetisation_T": 1.29, "orbital_moments_μB": {"spins along c": {"Fe": 0.067, "Co": 0.09, "Pd": 0.005, "Pt": 0.117}, "spins along a": {"Fe": 0.077, "Co": 0.088, "Pd": 0.015, "Pt": 0.104}}}, "structure": {"cell": {"a": 3.826, "c": 7.406}, "sites": [["Fe", "2a", 0, 0, 0], ["Co", "2b", 0, 0, 0.5], ["Pd", "2c", 0, 0.5, 0.25], ["Pt", "2d", 0, 0.5, 0.75]], "relaxed_in": "r²SCAN", "starting_structure": "a calculated one from the Alexandria database"}, "ground_state": {"method": "r²SCAN", "program": "dft", "energy_above_hull_meV_per_atom": 27, "magnetic_order": "ferromagnetic"}, "notes_on_the_results": {"notes": ["Spin–orbit coupling is added to the collinear state by second variation. In r²SCAN the spin moments within atomic spheres are Fe 3.37, Co 2.13, Pd 0.36, Pt 0.44 μB. The magnetic atoms are taken to be those of Fe and Co.", "The easy axis is c. Spins at right angles to it, along a, cost 1.38 meV per magnetic atom more, so K = 8.18 MJ/m³, to within about 0.22 from the k-points and how they are summed.", "In meV per magnetic atom, the energy along a less that along c is made of +1.37 from spin–orbit coupling in second variation with smearing, +0.04 from removing the smearing and −0.03 from the dipolar fields between the atoms (without a sample's shape). Half the change in each element's spin–orbit energy is Fe −0.22, Co −0.14, Pd +0.01, Pt +1.60. That splits what two elements cause together equally between them, and would add up to the first part if second order were exact.", "Orbital moments are means over a site's atoms, projected on orthogonalised (Löwdin) atomic orbitals, in second variation, and positive where parallel to the atom's spin.", "The dipolar part is summed over the spin density of the run without spin–orbit coupling. It leaves out each atom's field on itself, taking an atom to be all the points that lie nearest to it.", "In its projected form, r²SCAN sees the spin density only along the direction that is being tested, so a tilt of the spins away from that direction has no exchange field.", "The finest k-mesh has 6,912 points. The directions' energies are summed on it by tetrahedra, which have no smearing but converge more slowly with the k-mesh. The density, the spin and orbital moments and the elements' shares have a Gaussian smearing of 0.1 eV. The PAW data and the cutoff, of 627 eV, are the defaults of the DFT code."]}, "run_times": {"this_property": ["r²SCAN single point (4 atoms, 864 k-points, spin-polarised): 22 s on 4 vCPUs (Intel Xeon).", "NumPy and SciPy, dipolar sum over the spin density: 1 s on 4 vCPUs (Intel Xeon).", "r²SCAN single point with force-theorem magnetic anisotropy, continued from the converged state (4 atoms, 864 k-points, 6,912-point k-mesh for the non-self-consistent bands, spin-polarised): 3.0 min on 4 vCPUs (Intel Xeon).", "Together these used 14 vCPU-minutes."]}}